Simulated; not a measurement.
{"formula": "AgCoS2", "space_group": "R-3m", "property": "electronic permittivity and Born charges", "method": {"name": "HSE06 perturbation theory, with the ions held, on the structure from r²SCAN", "program": "dft", "known_error": "In our tests of HSE06 on 19 crystals without moments, the electronic permittivity was typically 2% from the measured one, and at worst 35% too low."}, "notes": ["The indices and the reflectance, at normal incidence, hold well below the gap and above the vibrations, and the polarisability is by Clausius and Mossotti's relation. A single permittivity is a mean over directions, and the single index and the reflectance follow from the mean electronic permittivity. The principal indices are listed lowest first, and the birefringence is their spread.", "Tensors have x along a and y in the plane of a and b, and a Born tensor is that of the atom at its site's listed position, with a row for each direction of the field.", "The structure's stability wasn't tested in HSE06.", "The remaining notes are on the crystal's structure and ground state.", "r²SCAN puts Cu's and Ag's filled d levels too high, so such a compound's gap is typically 0.6 to 1.1 eV too narrow, and can close."], "caution": "Some of these results are doubtful; see the notes after them.", "values": {"electronic_permittivity": 9.51, "refractive_index": 3.08, "principal_refractive_indices": [2.956, 3.145, 3.145], "birefringence": 0.189, "reflectance_below_the_gap": 0.26, "electronic_polarisability_Å3_per_formula_unit": 12.1, "electronic_permittivity_tensor": [[9.89, 0, 0], [0, 9.89, 0], [0, 0, 8.74]], "born_charges_e": [{"site": "Ag", "mean": 0.66, "tensor": [[0.41, 0, 0], [0, 0.41, 0], [0, 0, 1.15]]}, {"site": "Co", "mean": 0.5, "tensor": [[1.12, 0, 0], [0, 1.12, 0], [0, 0, -0.73]]}, {"site": "S", "mean": -0.58, "tensor": [[-0.77, 0, 0], [0, -0.77, 0], [0, 0, -0.21]]}]}, "structure": {"cell": {"a": 3.349, "c": 21.201}, "sites": [["Ag", "3a", 0, 0, 0], ["Co", "3b", 0, 0, 0.5], ["S", "6c", 0, 0, 0.1125]], "relaxed_in": "r²SCAN", "starting_structure": "a calculated one from the Open Quantum Materials Database"}, "ground_state": {"method": "r²SCAN", "program": "dft", "energy_above_hull_meV_per_atom": 0, "magnetic_order": "none"}, "notes_on_the_results": {"notes": ["Those differ slightly, which adds to the error of any difference between the runs, and can by itself fail a check.", "The field's first k-mesh was too coarse, so HSE06's response is from a finer one.", "Where the gap without exact exchange is narrow or closed, as it is here, HSE06's electronic permittivity can be far off."]}, "run_times": {"this_property": ["HSE06 single point (4 atoms, 121 k-points): 6 s on 16 vCPUs (AMD EPYC).", "HSE06 DFPT permittivity and Born charges with their ground state (4 atoms, 121 k-points): 5.1 min on 16 vCPUs (AMD EPYC).", "r²SCAN DFPT permittivity and Born charges with their ground state (4 atoms, 121 k-points): 58 s on 4 vCPUs (AMD EPYC).", "r²SCAN DFPT permittivity and Born charges with their ground state (4 atoms, 432 k-points, further k-points of its own for the field's response): 31 s on 4 vCPUs (AMD EPYC).", "HSE06 DFPT permittivity and Born charges with their ground state (4 atoms, 512 k-points, further k-points of its own for the field's response): 42 s on 32 vCPUs (AMD EPYC).", "Together these used 1.9 vCPU-hours."]}}